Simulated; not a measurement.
{"formula": "TiFeIr4Zn2", "space_group": "P4/mmm", "property": "Bader charges", "method": {"name": "r²SCAN, with Bader's analysis of the density", "program": "our DFT code", "known_error": "In our tests on over 100 crystals, our DFT code's and VASP's mean charges of an element differed by 0.01 e in the median, and by about 0.3 e at most, in perchlorates, where our DFT code's match a calculation with all the electrons."}, "notes": ["A Bader charge is not an oxidation state: in a salt it's usually smaller, and in an alloy it also counts how the atoms share the space.", "Our own script averages the atoms' charges, and gives any maximum of the density on a bond between two like atoms of a non-metal or metalloid to those atoms.", "Electrons between the atoms, as in an electride, count as an atom's unless the density has a maximum there.", "The values leave out spin–orbit coupling.", "The remaining notes are on the crystal's structure and ground state.", "r²SCAN can give a metal moments that are too large, or that the real one lacks, and can choose the wrong order."], "values": {"mean_charges_e": {"Ti": 1.63, "Fe": 0.87, "Ir": -0.9, "Zn": 0.55}, "mean_basin_volumes_Å3": {"Ti": 8.3, "Fe": 9.3, "Ir": 18.2, "Zn": 9.7}}, "structure": {"cell": {"a": 4.266, "c": 6.045}, "sites": [["Ti", "1a", 0, 0, 0], ["Fe", "1d", 0.5, 0.5, 0.5], ["Ir", "4i", 0, 0.5, 0.2541], ["Zn", "1b", 0, 0, 0.5], ["Zn", "1c", 0.5, 0.5, 0]], "relaxed_in": "r²SCAN", "starting_structure": "a calculated one from the Open Quantum Materials Database"}, "ground_state": {"method": "r²SCAN", "program": "our DFT code", "energy_above_hull_meV_per_atom": 0, "magnetic_order": "ferromagnetic"}, "run_times": {"this_property": ["Our DFT code, r²SCAN single point with Bader charges (8 atoms, 768 k-points, spin-polarised): 64 s on 4 vCPUs (AMD EPYC)."]}}